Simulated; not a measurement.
{"formula": "La4N2Te3", "space_group": "C2/m", "property": "refractive index and optical absorption", "method": {"name": "r²SCAN+rVV10 by independent particles, moved to HSE06's gap, without excitons, local fields, phonons or spin–orbit coupling", "program": "dft", "known_error": "In our tests on 54 crystals with direct gaps over 1.2 eV, it missed the refractive index measured below the gap by 3% on average, while Abbe numbers were about a quarter too high, and absorption near the edge was often only half the measured."}, "notes": ["If p, d or f levels of Te form a band edge, spin–orbit coupling mixes them, which can brighten a weak or forbidden transition, though not one that parity forbids, and can shrink the spread between polarisations. r²SCAN+rVV10 misplaces the f levels of La, so the transitions from or to them are unreliable.", "The onsets share the error of HSE06's gap. In our tests on 150 semiconductors to which it gave 1 to 4 eV, HSE06 missed the measured gap by 0.3 eV on average, and was up to about 1 eV too narrow in ionic ones.", "Coordinates of k are in the reciprocal axes of the conventional cell.", "The remaining notes are on the crystal's structure and ground state.", "Without spin–orbit coupling, a narrow gap in r²SCAN+rVV10 of a compound of Sb, Te, Hg or Tl can be too wide as well as too narrow.", "With spin–orbit coupling a gap in r²SCAN+rVV10 is usually too narrow, so it needn't be nearer the real one than the gap without."], "caution": "Some of these results are doubtful; see the notes after them.", "structure": {"cell": {"a": 14.354, "b": 4.306, "c": 9.781, "beta": 121.31}, "sites": [["La", "4i", 0.1255, 0, 0.4139], ["La", "4i", 0.3086, 0, 0.8628], ["N", "4i", 0.3066, 0, 0.6359], ["Te", "2a", 0, 0, 0], ["Te", "4i", 0.3863, 0, 0.2783]], "relaxed_in": "r²SCAN+rVV10", "starting_structure": "a calculated one from the Alexandria database"}, "values": {"refractive_index_at_long_wavelengths": 2.78, "electronic_permittivity": 7.73, "refractive_index_at_589_nm": 3.04, "refractive_index_at_589_nm_by_polarisation": {"along b": 2.79, "at 18° from c": 2.98, "at 49° from a": 3.39}, "birefringence_at_long_wavelengths": 0.202, "birefringence_at_589_nm": 0.601, "abbe_number": null, "onset_of_direct_absorption_at_1_per_μm_eV": 1.91, "onset_above_band_gap_eV": 0.52, "onset_of_direct_absorption_at_10_per_μm_eV": 2.05, "direct_absorption_at_589_nm_per_μm": 9.4, "efficiency_of_an_ideal_solar_cell_0.5_μm_thick_by_direct_absorption_percent": 16.9}, "ground_state": {"method": "r²SCAN+rVV10", "program": "dft", "energy_above_hull_meV_per_atom": 33, "magnetic_order": "none"}, "notes_on_the_results": {"notes": ["Every transition is moved up by 0.40 eV, which makes the least direct gap 1.85 eV, as in HSE06. The band gap in HSE06 is 1.39 eV, and without phonons nothing is absorbed between the two.", "The transition across r²SCAN+rVV10's least direct gap, at the zone-boundary point k = (1, 0, 0), is weak: its Kane energy 2|p|²/m is 0.02 eV, as a mean over polarisations. The first transition at that point whose mean Kane energy is 1 eV or more lies 0.10 eV higher.", "Some polarisation reaches 1 per μm at 1.89 eV, and at 2.35 eV all of them do, a spread of 0.46 eV. The first polarisation lies nearly perpendicular to the bc plane and the last at 9° from c, 87° apart.", "Up to 9 eV, the mean ε₂, smoothed by 0.1 eV, has peaks of 2.2 at 2.1 eV and 12 at 4.4 eV.", "Light of 589 nm lies above the direct gap, so the index there is the real part of a complex one, which we haven't tested and which can change fast with the wavelength. The mean index doesn't rise from 656 nm to 486, where it is 3.25 and 3.17, so it has no Abbe number.", "Sunlight (AM1.5G) offers 33.3 mA/cm² above the band gap of 1.39 eV, of which a film 500 nm thick on a mirror, with no reflection at its front, absorbs 17.0 by direct transitions. With only the radiative loss of a perfect absorber with that gap, a film's efficiency would be 16.9%. With so indirect a gap a real film also absorbs with a phonon's help, as silicon does, and could be far more efficient.", "Spin–orbit coupling, which is left out, narrows the least direct gap by 0.14 eV, and may move the onsets by as much.", "The remaining notes are on the crystal's structure and ground state.", "The crystal lies 33 meV per atom above another structure of this formula, one from the Materials Project in space group Pnma."]}, "run_times": {"this_property": ["HSE06 single point with band energies (9 atoms, 81 k-points, bands at 9 k-points): 33 s on 16 vCPUs (AMD EPYC).", "r²SCAN+rVV10 single point with independent-particle optics (9 atoms, 81 k-points, 146 bands, k·p interpolation between the k-points): 91 s on 4 vCPUs (AMD EPYC).", "r²SCAN+rVV10 single point with independent-particle optics (9 atoms, 81 k-points, 1 k-point for the optics, 63 empty bands): 35 s on 4 vCPUs (AMD EPYC).", "Together these used 17 vCPU-minutes."]}}